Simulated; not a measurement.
{"formula": "Na3PS4", "space_group": "I-43m", "property": "piezoelectric response", "method": {"name": "r²SCAN, from the Berry phases and stresses of strained cells, the Born charges and the vibrations at Γ, at 0 K", "program": "dft", "known_error": "In our tests of r²SCAN on three crystals like wurtzite, d₃₃ was 2 to 20% from the measured one, and a soft crystal's coefficients, or those whose electrons' and atoms' parts largely cancel, can be much further off."}, "notes": ["The coefficients are the independent ones of one domain, in Voigt's notation, with x along a and y in the plane of a and b. e is for a held strain, and d for a free crystal. Both change sign in the inverted crystal.", "The remaining notes are on the crystal's structure and ground state.", "The gap in r²SCAN is typically 20 to 30% too narrow, by our tests."], "caution": "Some of these results are doubtful; see the notes after them.", "values": {"largest_longitudinal_e_C_per_m2": 1.16, "largest_longitudinal_d_pC_per_N": null, "largest_shear_d_pC_per_N": null, "size_of_hydrostatic_d_pC_per_N": 0.0, "largest_longitudinal_g_mV_m_per_N": 517, "largest_thickness_coupling_k2_percent": 32.3, "largest_shear_thickness_coupling_k2_percent": 89.5, "largest_clamped_film_e31f_C_per_m2": null, "largest_harvesting_figure_GPa": null, "e_C_per_m2": {"e14": -1.0}, "d_pC_per_N": null, "elastic_constants_GPa": {"C11": 51.3, "C12": 14.5, "C44": 1.2}}, "structure": {"cell": {"a": 6.977}, "sites": [["Na", "6b", 0, 0.5, 0.5], ["P", "2a", 0, 0, 0], ["S", "8c", 0.1705, 0.1705, 0.1705]], "relaxed_in": "r²SCAN", "starting_structure": "a calculated one from the Open Quantum Materials Database"}, "ground_state": {"method": "r²SCAN", "program": "dft", "energy_above_hull_meV_per_atom": 6, "magnetic_order": "none"}, "notes_on_the_results": {"notes": ["Strain coefficient, for a free crystal, as calculated but too unsure to count: d₁₄ = −842 pC/N.", "The longitudinal e is largest in size along [111], at −1.16 C/m². Of that, −0.29 comes from the electrons with the atoms held, and −0.87 from the atoms' shifts, to which the vibration at 73 cm⁻¹ (83% Na and 12% S, by kinetic energy) gives −0.91.", "A plate's most nearly longitudinal thickness vibration has a coupling k² of up to 32.3%, with the plate's normal along [111]. Along it, the static permittivity with the cell held is 11.1, and the stiffness against stretching is 28 GPa. A shear thickness vibration's k² is up to 89.5%, with the normal along [110]. Its motion is along (x, y, z) = (0.00, 0.00, 1.00), with an e of 1.00 C/m² in size and a stiffness at zero field of 1.2 GPa. The static permittivity along that normal is 11.1.", "A clamped film's transverse coefficient e₃₁,f is too unsure to count as a result, since a small error in the forces would change it by more than a quarter.", "The strain coefficients d are too unsure to count one by one, since together they would change by more than a quarter with C₁₁, C₂₂, … C₆₆ each 1 GPa stiffer and the vibrations stiffer by their likely error. Most of that change comes from the elastic constants. So stiffened, the largest longitudinal d would be 137 pC/N and the largest shear coefficient would be 237 pC/N. A plate's largest voltage coefficient g is less sensitive, and is 517 mV m/N in size, with the field along [111]. The crystal isn't polar, so an equal pressure on all sides gives no polarisation.", "Those oversensitive figures came out as follows: e₃₁,f 3.19 C/m², e₃₁,f²/ε 29.8 GPa, the largest longitudinal d 486.3 pC/N and the largest shear coefficient 842.3 pC/N.", "The remaining notes are on the crystal's structure and ground state.", "The crystal lies 6 meV per atom above another structure of this formula, a measured one (COD 7229732) in space group P-42_1c."]}, "run_times": {"this_property": ["r²SCAN DFPT Γ-point phonons, permittivity and Born charges with their ground state (8 atoms, 5×5×5 k-mesh, further k-points of its own for the field's response): 24 s on 16 vCPUs (Intel Xeon).", "r²SCAN single point with Berry-phase polarisation, 3 runs (8 atoms, 4×4×4 k-mesh): 9 to 13 s each on 4 vCPUs (Intel Xeon), summing to 32 s.", "Together these used 8.5 vCPU-minutes."]}}